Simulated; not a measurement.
{"formula": "Mg2CrTa2O8", "space_group": "P-1", "property": "magnetic ground state among collinear orders", "method": {"name": "r²SCAN+U (U = 1 eV on Cr)", "program": "dft", "known_error": "On oxides and halides with a U in our tests, it told rightly whether a magnet has a net moment or is an antiferromagnet in 158 of 184, missed measured ordered moments by 0.3 μB on average, and gave an order to 10 of 11 that really have none. Its competing phases and elements may have used one too. Put on one zero, their energies agreed within 0.13 meV per atom in nine of ten, but about one magnetic run in fifty ended in another state."}, "notes": ["The moments are spins alone, and a site's is that within a sphere whose radius is about 0.4 of its atom's shortest bond.", "The values with spin–orbit coupling rest on a further run, with no atom moved and the spins started along c. All the others leave it out.", "In our tests on oxides, the gap in r²SCAN with a U missed measured ones by 0.5 eV on average, and was about as often too wide as too narrow."], "caution": "Some of these results are doubtful; see the notes after them.", "structure": {"cell": {"a": 5.139, "b": 6.006, "c": 9.937, "alpha": 104.87, "beta": 90.91, "gamma": 91.08}, "sites": [["Mg", "2i", 0.2444, 0.3703, 0.4575], ["Mg", "2i", 0.2527, 0.9142, 0.5452], ["Cr", "2i", 0.2512, 0.1453, 0.9976], ["Ta", "2i", 0.2401, 0.7943, 0.2372], ["Ta", "2i", 0.2644, 0.5321, 0.7645], ["O", "2i", 0.0476, 0.2013, 0.6226], ["O", "2i", 0.0648, 0.4916, 0.1487], ["O", "2i", 0.0858, 0.9503, 0.1194], ["O", "2i", 0.1234, 0.6553, 0.6166], ["O", "2i", 0.379, 0.0535, 0.3841], ["O", "2i", 0.429, 0.782, 0.8795], ["O", "2i", 0.4262, 0.2915, 0.8518], ["O", "2i", 0.4494, 0.5915, 0.3738]], "relaxed_in": "r²SCAN+U (U = 1 eV on Cr)", "starting_structure": "a calculated one from the Materials Project"}, "values": {"magnetic_order": "antiferromagnetic", "kind_of_order_is_decided_in_this_method": true, "net_moment_μB_per_formula_unit": 0.0, "site_moments_μB": {"Cr": [3.07, -3.07]}, "with_spin_orbit": {"sizes_of_spin_moments_μB": {"Cr": 3.06}}, "without_it_on_the_same_k_points": {"sizes_of_spin_moments_μB": {"Cr": 3.07}}, "list_of_orders": [{"order": "the ground state's order (spins opposed in all of the Cr–Cr pairs at 3.11 Å, all at 3.19 Å, all at 4.88 Å and all at 9.88 Å)", "energy_meV_per_magnetic_atom": -23}, {"order": "spins opposed in all of the Cr–Cr pairs at 3.11 Å, all at 3.19 Å, all at 4.88 Å and none at 9.88 Å", "energy_meV_per_magnetic_atom": -23}, {"order": "spins opposed in all of the Cr–Cr pairs at 3.11 Å, all at 3.19 Å, none at 4.88 Å and all at 9.88 Å", "energy_meV_per_magnetic_atom": -23}, {"order": "spins opposed in all of the Cr–Cr pairs at 3.11 Å, all at 3.19 Å, none at 4.88 Å and none at 9.88 Å", "energy_meV_per_magnetic_atom": -23}, {"order": "parallel spins", "energy_meV_per_magnetic_atom": 0}]}, "ground_state": {"method": "r²SCAN+U", "program": "dft", "energy_above_hull_meV_per_atom": 63}, "notes_on_the_results": {"notes": ["By their coarse meshes of k-points, the list's energies can be several meV off.", "The lowest calculated mixture of competing phases rests on the fitted energy of Cr, with which that metal's compounds are usually off by 0.1 eV for each of its atoms, and seldom by over 0.3. Alloys and other metal-rich compounds of Cr are left out in r²SCAN+U, and one of them might lower the mixture.", "Spins are opposed in all of the Cr–Cr pairs at 3.10 Å and in all at 3.13 Å. The spins form alternating (100) layers, 2.6 Å apart.", "This is the lowest state found from 16 collinear starts. The list's distances and energies, per Cr, are from rougher runs with fewer k-points, on the structure relaxed from parallel spins. With the two compared states relaxed and with the full k-points, this state lies 26 meV per Cr below parallel spins. The list leaves out further states, from −18.0 up.", "The electrons with a U may settle in several states, and this is the lowest that a search found in this cell."]}}